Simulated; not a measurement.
{"formula": "Bi3ScO6", "space_group": "P2_1/c", "property": "refractive index and optical absorption", "method": {"name": "r²SCAN with spin–orbit coupling, by independent particles, with the shift that would give HSE06's gap without the coupling, and without excitons, local fields or phonons", "program": "dft", "known_error": "In our tests it missed 15 measured gaps of compounds of Tl, Pb or Bi by 0.4 eV on average, mostly too low, and eight refractive indices were 4% too high."}, "notes": ["Each transition is smeared by 0.1 eV, which limits how well an onset is placed.", "The remaining notes are on the crystal's structure and ground state.", "With spin–orbit coupling a gap in r²SCAN is usually too narrow, so it needn't be nearer the real one than the gap without."], "caution": "The crystal's structure or ground state is in some doubt; see the notes after the results.", "structure": {"cell": {"a": 5.677, "b": 6.205, "c": 10, "beta": 123.83}, "sites": [["Bi", "2a", 0, 0, 0], ["Bi", "4e", 0.2321, 0.0329, 0.7446], ["Sc", "2d", 0.5, 0, 0.5], ["O", "4e", 0.1209, 0.1641, 0.4425], ["O", "4e", 0.2793, 0.6994, 0.4275], ["O", "4e", 0.4105, 0.0567, 0.2653]], "relaxed_in": "r²SCAN", "starting_structure": "a calculated one from the Alexandria database"}, "values": {"refractive_index_at_long_wavelengths": 2.51, "electronic_permittivity": 6.28, "refractive_index_at_589_nm": 2.66, "refractive_index_at_589_nm_by_polarisation": {"nearly perpendicular to the ab plane": 2.64, "along b": 2.65, "at 3° from a": 2.68}, "birefringence_at_long_wavelengths": 0.043, "birefringence_at_589_nm": 0.043, "abbe_number": 12, "onset_of_direct_absorption_at_1_per_μm_eV": 3.26, "onset_above_band_gap_eV": 0.29, "onset_of_direct_absorption_at_10_per_μm_eV": 3.51, "direct_absorption_at_589_nm_per_μm": 0, "efficiency_of_an_ideal_solar_cell_0.5_μm_thick_by_direct_absorption_percent": 2.6}, "ground_state": {"method": "r²SCAN", "program": "dft", "energy_above_hull_meV_per_atom": 72, "magnetic_order": "none"}, "notes_on_the_results": {"notes": ["Every transition is moved up by 0.65 eV, which without the coupling would make the least direct gap 3.45 eV, as in HSE06. The coupling narrows r²SCAN's least direct gap by 0.37 eV, to 2.43 eV, which the shift makes 3.08 eV. It narrows r²SCAN's band gap by 0.37 eV, and the same change turns the 3.34 eV in HSE06 into 2.97 eV.", "Some polarisation reaches 1 per μm at 3.16 eV, and at 3.31 eV all of them do, a spread of 0.14 eV. The first polarisation lies at 14° from a and the last along b, 90° apart.", "Up to 10 eV, the mean ε₂, smoothed, has a peak of 9.6 at 5.7 eV.", "Sunlight (AM1.5G) offers 2.1 mA/cm² above the band gap of 2.97 eV, of which a film 500 nm thick on a mirror, with no reflection at its front, absorbs 1.0 by direct transitions. With only the radiative loss of a perfect absorber with that gap, a film's efficiency would be 2.6%.", "Without the coupling, by the same functional and shift, absorption would reach 1 per μm at 3.64 eV, which is 0.30 eV above its band gap of 3.34 eV; the spread between polarisations would be 0.21 eV; the index at 589 nm would be 2.55; the Abbe number would be 16.7; a film's efficiency would be 0.9%.", "The remaining notes are on the crystal's structure and ground state.", "Another structure of this formula, one from Alexandria in space group R-3, lies 13 meV per atom below the crystal.", "Without spin–orbit coupling, a wide gap in r²SCAN of an oxide of Bi is typically within about 10% of the measured edge of absorption."]}, "run_times": {"this_property": ["r²SCAN single point (20 atoms, 36 k-points): 11 s on 4 vCPUs (AMD EPYC).", "HSE06 single point with band energies (20 atoms, 36 k-points, bands at 6 k-points): 30 s on 16 vCPUs (AMD EPYC).", "r²SCAN+SOC single point with band energies (20 atoms, 36 k-points, with a search for the band edges over many further k-points): 23 s on 16 vCPUs (AMD EPYC).", "r²SCAN+SOC single point with independent-particle optics (20 atoms, 108 k-points, 864-point k-mesh for the optics, 144 empty bands): 29 min on 32 vCPUs (AMD EPYC).", "r²SCAN single point with independent-particle optics (20 atoms, 108 k-points, 864-point k-mesh for the optics, 72 empty bands): 2.9 min on 16 vCPUs (AMD EPYC).", "r²SCAN single point with independent-particle optics (20 atoms, 60 k-points, 72 empty bands): 8.5 min on 4 vCPUs (AMD EPYC).", "Together these used 17 vCPU-hours."]}}